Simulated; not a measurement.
{"formula": "Ca2GeSe3", "space_group": "Immm", "property": "effective masses", "method": {"name": "r²SCAN+rVV10 without spin–orbit coupling or phonons, as the bare bands' conductivity masses, averaged over each edge's carriers at 300 K", "program": "The DFT code and BoltzTraP2 26.3.1", "known_error": "In our tests against HSE06 with spin–orbit coupling, r²SCAN's mean masses were 8% off for the electrons of 12 semiconductors and 13% off for the holes of nine, which were mostly too light."}, "notes": ["A carrier's mass is the harmonic mean over directions.", "The distance to the next band is the least at one k-point, among the states within 0.1 eV of the edge.", "Coordinates of k are in the reciprocal axes of the conventional cell.", "The remaining notes are on the crystal's structure and ground state.", "The gap in r²SCAN+rVV10 is typically 20 to 30% too narrow, by our tests."], "structure": {"cell": {"a": 4.121, "b": 5.812, "c": 12.395}, "sites": [["Ca", "4i", 0, 0, 0.3336], ["Ge", "2a", 0, 0, 0], ["Se", "2d", 0.5, 0, 0.5], ["Se", "4j", 0.5, 0, 0.1613]], "relaxed_in": "r²SCAN+rVV10", "starting_structure": "a calculated one from the Alexandria database"}, "values": {"electron_mass_mₑ": 0.17, "electron_masses_by_direction_mₑ": {"along b": 0.059, "along a": 1.4, "along c": 8.6}, "electron_density_of_states_mass_mₑ": 1.0, "effective_density_of_conduction_states_at_300_K_per_cm3": 2.5e+19, "conduction_bottom_at": "zone-boundary point k = (0.5, 0.5, 0)", "distance_to_the_next_conduction_band_eV": 1.61, "hole_mass_mₑ": 0.41, "hole_masses_by_direction_mₑ": {"along b": 0.15, "along a": 2.9, "along c": 4.3}, "hole_density_of_states_mass_mₑ": 2.8, "effective_density_of_valence_states_at_300_K_per_cm3": 1.2e+20, "valence_top_at": "near k = (0.11, 0.5, 0.5)", "distance_to_the_next_valence_band_eV": 0.98}, "ground_state": {"method": "r²SCAN+rVV10", "program": "dft", "energy_above_hull_meV_per_atom": 68, "magnetic_order": "none"}, "run_times": {"this_property": ["r²SCAN+rVV10 single point with band energies, 3 runs (6 atoms, 64 k-points): from 6 s (bands at 1 k-point) to 16 s (bands at 122 k-points) on 4 vCPUs (AMD EPYC), summing to 31 s.", "r²SCAN+rVV10 single point with band energies, 4 runs (6 atoms, 64 k-points): from 8 s (bands at 260 k-points) to 12 s (bands at 320 k-points) on 16 vCPUs (AMD EPYC), summing to 39 s.", "BoltzTraP2, band interpolation and Boltzmann transport (6 atoms, 2 bands, 656 irreducible k-points): 41 s on 4 vCPUs (AMD EPYC).", "Together these used 15 vCPU-minutes."]}}